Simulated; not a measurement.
{"formula": "Ge4Te3Se", "space_group": "R3m", "property": "relaxed structure and formation energy", "method": {"name": "r²SCAN+rVV10", "program": "dft", "known_error": "On compounds with a large volume per atom in our tests, it missed measured formation enthalpies by 0.06 eV per atom and volumes by 1.7% on average. Its competing phases and elements may have used one too. Put on one zero, their energies agreed within 0.13 meV per atom in nine of ten, but about one magnetic run in fifty ended in another state."}, "notes": ["A learned potential took the relaxation's first steps, and DFT finished it. No distortion of lower symmetry was looked for, except any that an order of spins or orbitals brings, so the crystal may be unstable against one.", "The values with spin–orbit coupling rest on a further run, with no atom moved. All the others leave it out.", "The hull is built from a list of measured and predicted phases of these elements, in the same method. Most of those were relaxed by a learned potential and then loosely by DFT, which in a few left the potential's cell as it was.", "A label such as Ge1 counts that element's sites, in the structure's order.", "The formation energy is relative to diamond Ge, trigonal Te and trigonal Se."], "caution": "Some of these results are doubtful; see the notes after them.", "structure": {"cell": {"a": 8.236, "c": 10.785}, "sites": [["Ge", "3a", 0, 0, 0], ["Ge", "9b", 0.1575, 0.8425, 0.3335], ["Te", "9b", 0.1664, 0.8336, 0.802], ["Se", "3a", 0, 0, 0.4559]], "relaxed_in": "r²SCAN+rVV10", "before_relaxation": {"source": "an ordered model of a disordered alloy, made by putting other elements into a structure from the Materials Project or the Crystallography Open Database and relaxing it with the learned potential PET-OMat", "space_group": "R3m", "cell": {"a": 8.326, "c": 11.005}, "sites": [["Ge", "3a", 0, 0, 0], ["Ge", "9b", 0.1576, 0.8424, 0.3358], ["Te", "9b", 0.1669, 0.8331, 0.8022], ["Se", "3a", 0, 0, 0.4563]]}}, "values": {"formation_energy_eV_per_atom": -0.065, "energy_above_hull_meV_per_atom": 47, "cohesive_energy_eV_per_atom": 3.37, "band_gap_eV": 0.33, "gap_is_direct": true, "least_direct_gap_eV": 0.33, "density_g_per_cm3": 5.92, "volume_Å3_per_atom": 26.4, "magnetic_order": "none", "formation_energy_with_spin_orbit_eV_per_atom": -0.06, "band_gap_with_spin_orbit_eV": 0.27, "least_direct_gap_with_spin_orbit_eV": 0.31, "dimensions_of_bonding": 3, "is_polar": true, "nearest_neighbours_Å": {"Ge–Se": 2.61, "Ge–Te": 2.79}, "neighbours": {"Ge1": "6 Te (3 at 2.79 and 3 at 3.19 Å)", "Ge2": "1 Se at 2.61 Å and 4 Te (2 at 2.84 and 2 at 3.15 Å)", "Te": "6 Ge at 2.79 to 3.19 Å", "Se": "3 Ge at 2.61 Å"}, "shortest_distances_of_other_pairs_Å": {"Ge–Ge": 3.89}, "lowest_mixture_of_other_formulas": [{"formula": "GeTe", "space_group": "R-3m", "share_of_atoms": 0.75, "formation_energy_eV_per_atom": -0.069, "structure_is_from": "Alexandria"}, {"formula": "GeSe", "space_group": "R-3m", "share_of_atoms": 0.25, "formation_energy_eV_per_atom": -0.242, "structure_is_from": "Alexandria"}], "energy_above_that_mixture_meV_per_atom": 47}, "notes_on_the_results": {"notes": ["With a gap as narrow as this crystal's, r²SCAN+rVV10 can put the wrong valley lowest, as it does in Ge.", "Through its 6 Te, Ge1 shares edges with 12 Ge, and corners with 6 Ge (Ge–Te–Ge 169°). Through its 4 Te and 1 Se, Ge2 shares edges with 6 Ge, and corners with 10 Ge (Ge–Te–Ge 92 to 167°).", "The GeSe in the mixture lies 29 meV per atom below a measured form, which is in space group Pnma (COD 1528768).", "Another structure of this formula, one from Alexandria in space group P2/c, lies 12 meV per atom above the crystal.", "No moments survive from a start with parallel spins.", "The band gap is direct, at the zone-boundary point k = (0, 0, 1.5). Here k is in the reciprocal axes of the conventional cell.", "Spin–orbit coupling changes the gap by at most a third, and on average narrows the direct gaps by under a third of the least one, so the bands are taken not to be inverted by it.", "In r²SCAN+rVV10, a gap as narrow as this crystal's is often half the real one, or less."]}, "run_times": {"relaxation_and_ground_state": ["The learned potential PET-MAD, first guess at the structure, which DFT may not use (8 atoms): 13 s on 4 vCPUs (Intel Xeon).", "r²SCAN+rVV10 single point, 2 runs (8 atoms): 5 s (50 k-points, spin-polarised) and 12 s (54 k-points) on 4 vCPUs.", "r²SCAN+rVV10 relaxation, 2 runs (8 atoms): 20 s (108 k-points, 8 steps) and 23 s (196 k-points, 6 steps) on 4 vCPUs (AMD EPYC 9R45).", "r²SCAN+rVV10 single point with band energies (8 atoms, 108 k-points, bands at 101 k-points): 7 s on 16 vCPUs (AMD EPYC).", "r²SCAN+rVV10 single point with band energies, 2 runs (8 atoms, 108 k-points): 12 s (bands at 28 k-points) and 25 s (bands at 37 k-points) on 4 vCPUs.", "r²SCAN+rVV10+SOC single point with band energies, 2 runs (8 atoms, 54 k-points): 7 s (bands at 10 k-points) and 23 s (with a search for the band edges over many further k-points) on 16 vCPUs (AMD EPYC).", "Together these used 17 vCPU-minutes."]}}